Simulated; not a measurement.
{"formula": "Fe2RhGa", "space_group": "F-43m", "property": "magnetocrystalline anisotropy and orbital moments", "method": {"name": "r²SCAN with spin–orbit coupling, by second variation with a local stand-in for r²SCAN's exchange–correlation kernel in the spins' response", "program": "dft", "known_error": "We haven't tested its orbital moments against measurements."}, "notes": ["Orbital moments are means over a site's atoms, within atomic spheres, in second variation, and positive where parallel to the atom's spin.", "The finest k-mesh has 729 points, with 42 empty bands and a smearing of 0.1 eV.", "An element's sites are numbered as they come in the structure.", "The remaining notes are on the crystal's structure and ground state.", "r²SCAN puts the magnetic metals Cr, Fe and Co too low in energy beside many of their compounds, so one that has been made can seem unstable, most of all where that element is among its competing phases.", "r²SCAN can give a metal moments that are too large, or that the real one lacks, and can choose the wrong order."], "values": {"anisotropy_constant_MJ_per_m3": null, "spin_magnetisation_T": 1.28, "orbital_moments_μB": {"spins along a": {"Fe1": 0.058, "Fe2": 0.043, "Rh": 0.019}}}, "structure": {"cell": {"a": 5.888}, "sites": [["Fe", "4a", 0, 0, 0], ["Fe", "4c", 0.25, 0.25, 0.25], ["Rh", "4b", 0.5, 0.5, 0.5], ["Ga", "4d", 0.75, 0.75, 0.75]], "relaxed_in": "r²SCAN", "starting_structure": "a calculated one from the Open Quantum Materials Database"}, "ground_state": {"method": "r²SCAN", "program": "dft", "energy_above_hull_meV_per_atom": 73, "magnetic_order": "ferromagnetic"}, "notes_on_the_results": {"notes": ["Spin–orbit coupling is added to the collinear state by second variation. In r²SCAN the spin moments within atomic spheres are Fe1 2.55, Fe2 2.99, Rh 0.42, Ga −0.08 μB.", "The crystal and its order are cubic, so to second order in the coupling no direction is favoured. The fourth-order constant that is left isn't calculated. In a metal it is usually some hundredths of a MJ/m³, but can be much more where an atom has a large orbital moment."]}, "run_times": {"this_property": ["r²SCAN single point with force-theorem magnetic anisotropy (4 atoms, 9×9×9 k-mesh, spin-polarised): 53 s on 4 vCPUs (Intel Xeon)."]}}